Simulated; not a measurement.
{"formula": "MgAg4Au4", "space_group": "I4/mmm", "property": "Mössbauer parameters", "of": {"nucleus": "197Au"}, "method": {"name": "r²SCAN", "program": "dft", "known_error": "Those of linear gold(I) were 11 to 38% too small, and those of square-planar gold(III) up to 1.9 mm/s off, most of all where the measured one is near zero."}, "notes": ["Spin–orbit coupling is left out, which can move the gradients at and beside Au. In our tests it moved some heavy elements' by next to nothing, and Bi's in Bi₂Se₃ by over half."], "structure": {"cell": {"a": 8.699, "c": 4.129}, "sites": [["Mg", "2a", 0, 0, 0], ["Ag", "8h", 0.3342, 0.3342, 0], ["Au", "8i", 0.3283, 0, 0]], "relaxed_in": "r²SCAN", "starting_structure": "a calculated one from the Alexandria database"}, "values": {"sites": {"Au": {"isomer_shift_mm_per_s": null, "quadrupole_splitting_mm_per_s": 0.47, "Vzz_1e21_V_per_m2": 4.24, "asymmetry": 0.54, "Vzz_axis": "at right angles to c (along its bonds to Au and Mg)"}}}, "ground_state": {"method": "r²SCAN", "program": "dft", "energy_above_hull_meV_per_atom": 50, "magnetic_order": "none"}, "notes_on_the_results": {"notes": ["The parameters are for atoms at rest. Velocities are for the γ ray of 77.3 keV. The splitting has the sign of eQVzz, for the ground level's tabulated quadrupole moment Q of +547 mb (Stone, IAEA, INDC(NDS)-0833, 2021).", "At Au the isomer shift comes out as +1.19 mm/s.", "By Löwdin's projections in the DFT code, Au's d orbitals hold 9.80 electrons, and dxy + dx²−y² − (dxz + dyz)/2 − dz² is 0.00, with z along the axis of Vzz. These counts move charge from anions to cations, so they compare only between sites with like neighbours, and to about 0.03 electron. A positive imbalance makes Vzz more positive, but uneven p orbitals, which aren't counted, often outweigh it.", "The isomer shift is against a source in Pt, from the density at the nucleus by a straight line that is fitted to the measured shifts of 12 sites. It misses those by nearly a fifth of their range, so the shift isn't given as a value."]}, "run_times": {"this_property": ["r²SCAN single point with electric field gradients (9 atoms, 2,560 k-points): 57 s on 4 vCPUs (Intel Xeon).", "r²SCAN single point with electric field gradients on a coarser k-mesh as a check (9 atoms, 1,296 k-points): 57 s on 4 vCPUs (Intel Xeon).", "r²SCAN single point (9 atoms, 648 k-points): 25 s on 4 vCPUs (AMD EPYC).", "Together these used 9.3 vCPU-minutes."]}}